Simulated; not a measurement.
{"formula": "Li6CdTl5", "space_group": "Immm", "property": "relaxed structure and formation energy", "method": {"name": "r²SCAN", "program": "our DFT code", "known_error": "On alloys and other crystals with few anions or none in our tests, it missed measured formation enthalpies by 0.05 eV per atom and volumes by 1.5% on average. Its competing phases and elements may have used any of our builds. Put on one zero, their energies agreed within 0.13 meV per atom in nine of ten, but about one magnetic run in fifty ended in another state."}, "notes": ["A learned potential took the relaxation's first steps, and DFT finished it. No distortion of lower symmetry was looked for, except any that an order of spins or orbitals brings, so the crystal may be unstable against one.", "The values with spin–orbit coupling rest on a further run, with no atom moved. All the others leave it out. In our tests on six compounds, our DFT code and VASP differed by 0.01 eV per atom on average in the coupling's effect on the formation energy.", "The hull is built from a list of measured and predicted phases of these elements, in the same method. Most of those were relaxed by a learned potential and then loosely by DFT, which in a few left the potential's cell as it was.", "Without spin–orbit coupling, which lowers free atoms of Tl, Pb, Bi and Po, the cohesive energy is too high.", "The states at the Fermi level are averaged over about 0.1 eV.", "A label such as Li1 counts that element's sites, in the structure's order.", "The formation energy is relative to bcc Li, hcp Cd and hcp Tl.", "Our list of phases has no other structure of this formula, so none was compared."], "values": {"formation_energy_eV_per_atom": -0.252, "energy_above_hull_meV_per_atom": 3, "cohesive_energy_eV_per_atom": 2.0, "band_gap_eV": 0.0, "states_at_fermi_level_per_eV_per_atom": 0.31, "unenhanced_sommerfeld_coefficient_mJ_per_K2_per_mol_of_atoms": 0.73, "density_g_per_cm3": 8.15, "volume_Å3_per_atom": 19.96, "magnetic_order": "none", "formation_energy_with_spin_orbit_eV_per_atom": -0.282, "band_gap_with_spin_orbit_eV": 0.0, "states_at_fermi_level_with_spin_orbit_per_eV_per_atom": 0.31, "dimensions_of_bonding": 3, "is_polar": false, "nearest_neighbours_Å": {"Li–Tl": 2.9, "Li–Cd": 2.96}, "neighbours": {"Li1": "6 Tl (2 at 2.90, 2 at 2.95 and 2 at 2.97 Å), 2 Cd at 2.97 Å and 6 Li (1 at 3.35, 1 at 3.42 and 4 at 3.44 Å)", "Li2": "7 Tl at 2.94 to 3.02 Å, 1 Cd at 2.96 Å and 6 Li at 3.38 to 3.44 Å", "Cd": "8 Li (4 at 2.96 and 4 at 2.97 Å) and 6 Tl (4 at 3.38 and 2 at 3.39 Å)", "Tl1": "8 Li (4 at 2.95 and 4 at 2.96 Å), 2 Cd at 3.39 Å and 4 Tl at 3.45 Å", "Tl2": "8 Li (2 at 2.90, 4 at 2.97 and 2 at 3.02 Å), 2 Cd at 3.38 Å and 4 Tl (2 at 3.39 and 2 at 3.48 Å)", "Tl3": "8 Li (2 at 2.94, 4 at 2.96 and 2 at 2.97 Å) and 6 Tl (2 at 3.39, 2 at 3.45 and 2 at 3.48 Å)"}, "lowest_mixture_of_other_formulas": [{"formula": "LiTl", "space_group": "Pm-3m", "share_of_atoms": 0.667, "formation_energy_eV_per_atom": -0.251, "structure_is_from": "the Materials Project"}, {"formula": "Li2CdTl", "space_group": "F-43m", "share_of_atoms": 0.333, "formation_energy_eV_per_atom": -0.265, "structure_is_from": "the Materials Project"}], "energy_above_that_mixture_meV_per_atom": 3}, "structure": {"cell": {"a": 4.861, "b": 6.773, "c": 14.553}, "sites": [["Li", "4g", 0, 0.2525, 0], ["Li", "8l", 0, 0.2493, 0.3331], ["Cd", "2b", 0, 0.5, 0.5], ["Tl", "2c", 0.5, 0.5, 0], ["Tl", "4i", 0, 0, 0.161], ["Tl", "4j", 0.5, 0, 0.3318]], "relaxed_in": "r²SCAN", "before_relaxation": {"source": "a calculated one from the Alexandria database", "space_group": "Immm", "cell": {"a": 4.799, "b": 7.083, "c": 14.5}, "sites": [["Li", "4g", 0, 0.2509, 0], ["Li", "8l", 0, 0.2509, 0.3338], ["Cd", "2b", 0, 0.5, 0.5], ["Tl", "2c", 0.5, 0.5, 0], ["Tl", "4i", 0, 0, 0.1614], ["Tl", "4j", 0.5, 0, 0.3317]]}}, "notes_on_the_results": {"notes": ["The relaxed crystal is itself among the listed phases, one from Alexandria.", "No moments survive from a start with parallel spins."]}, "run_times": {"relaxation_and_ground_state": ["The learned potential PET-MAD, first guess at the structure, which DFT may not use (12 atoms): 9 s on 4 vCPUs (Intel Xeon).", "Our DFT code, r²SCAN single point, 3 runs (12 atoms): from 14 s (144 k-points, light settings) to 27 s (144 k-points, spin-polarised, light settings) on 4 vCPUs (Intel Xeon), summing to 58 s.", "Our DFT code, r²SCAN single point (12 atoms, 432 k-points): 10 s on 16 vCPUs (Intel Xeon).", "Our DFT code, r²SCAN relaxation, 2 runs (12 atoms): 13 s (160 k-points, 6 steps) and 22 s (432 k-points, 4 steps) on 16 vCPUs (Intel Xeon).", "Our DFT code, r²SCAN single point with band energies (12 atoms, 192 k-points, bands at 175 k-points): 18 s on 16 vCPUs (Intel Xeon).", "Our DFT code, r²SCAN single point with density of states (12 atoms, 72 k-points, 576-point k-mesh for the density of states): 6 s on 16 vCPUs (Intel Xeon).", "Our DFT code, r²SCAN+SOC single point with density of states (12 atoms, 72 k-points, 576-point k-mesh for the density of states): 15 s on 16 vCPUs (Intel Xeon).", "Together these used 27 vCPU-minutes."]}}